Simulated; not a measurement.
{"formula": "AgAuO2", "space_group": "C2/m", "property": "effective masses", "method": {"name": "r²SCAN+rVV10 without spin–orbit coupling or phonons, as the bare bands' conductivity masses, averaged over each edge's carriers at 300 K", "program": "The DFT code and BoltzTraP2 26.3.1", "known_error": "We have no test on the edges of a gap that may lie between d levels, whose masses depend strongly on the functional."}, "notes": ["A carrier's mass is the harmonic mean over directions.", "The distance to the next band is the least at one k-point, among the states within 0.1 eV of the edge.", "Spin–orbit coupling on its heavy atoms can change the masses markedly.", "Coordinates of k are in the reciprocal axes of the conventional cell.", "The remaining notes are on the crystal's structure and ground state.", "r²SCAN+rVV10 puts Cu's and Ag's filled d levels too high, so such a compound's gap is typically 0.8 to 1.5 eV too narrow, and can close."], "caution": "Some of these results are doubtful; see the notes after them.", "values": {"electron_mass_mₑ": 1.2, "electron_masses_by_direction_mₑ": {"along b": 0.76, "at 10° from the normal to the ab plane": 1.0, "at 10° from a": 4.2}, "electron_density_of_states_mass_mₑ": 3.2, "effective_density_of_conduction_states_at_300_K_per_cm3": 1.5e+20, "conduction_bottom_at": "near k = (0, 0.31, 0.5)", "distance_to_the_next_conduction_band_eV": 0.79, "hole_mass_mₑ": 1.0, "hole_masses_by_direction_mₑ": {"along b": 0.59, "at 4° from c": 1.1, "at 4° from the normal to the bc plane": 2.8}, "hole_density_of_states_mass_mₑ": 1.8, "effective_density_of_valence_states_at_300_K_per_cm3": 6.2e+19, "valence_top_at": "near k = (0, 0.44, 0.5)", "distance_to_the_next_valence_band_eV": 0.37}, "structure": {"cell": {"a": 13.246, "b": 3.038, "c": 6.191, "beta": 113.37}, "sites": [["Ag", "4i", 0.1276, 0, 0.0125], ["Au", "4i", 0.3708, 0, 0.4835], ["O", "4i", 0.065, 0, 0.2887], ["O", "4i", 0.1955, 0, 0.7445]], "relaxed_in": "r²SCAN+rVV10", "starting_structure": "a calculated one from the Alexandria database"}, "ground_state": {"method": "r²SCAN+rVV10", "program": "dft", "energy_above_hull_meV_per_atom": 51, "magnetic_order": "none"}, "notes_on_the_results": {"notes": ["The gap of these bands, 0.27 eV, is well under HSE06's with spin–orbit coupling, 1.22, so their edges may be other states than the real ones, or have other shapes.", "The remaining notes are on the crystal's structure and ground state.", "The crystal lies 51 meV per atom above another structure of this formula, one from the Materials Project in space group P2_1/c."]}, "run_times": {"this_property": ["r²SCAN+rVV10 single point with band energies, 5 runs (8 atoms, 200 k-points): from 6 s (bands at 128 k-points) to 11 s (bands at 320 k-points) on 16 vCPUs, summing to 41 s.", "r²SCAN+rVV10 single point with band energies (8 atoms, 200 k-points, bands at 2 k-points): 14 s on 4 vCPUs (Intel Xeon).", "BoltzTraP2, band interpolation and Boltzmann transport (8 atoms, 3 bands, 634 irreducible k-points): 9 s on 4 vCPUs (AMD EPYC).", "Together these used 12 vCPU-minutes."]}}